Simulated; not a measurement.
{"material": "amorphous Al₀.₇Si₀.₃O₁.₂N₀.₃ on GaN", "family": "amorphous insulators on GaN and silicon carbide", "design": {"channel": "GaN", "host": "Al", "guest": "Si", "share": 0.3, "nitrogen": 0.2}, "what": "one periodic stack of amorphous Al₀.₇Si₀.₃O₁.₂N₀.₃ and GaN(0001), with two interfaces", "formula": "Al37Ga120H18N137O71Si16", "method": "Quenched from the melt with the learned potential PET-MAD, and partly relaxed in r²SCAN with the channel's inner planes held. The barriers use this stack's line-up, HSE06 edges for the channel, and dielectric-dependent PBE0 edges for the vibrating glass. The channel is two mirrored halves, whose backs are capped with hydrogen and face each other across a gap.", "check_against_measurements": {"summary": "Barriers for holes were compared with 18 photoemission values from three groups, mostly of simple oxides on GaN. A change of insulator within one group's values was 0.63 eV off, against 1.03 eV for predicting no change, but among the metal oxides alone it was hardly better than predicting no change. Barriers for electrons failed the same check (1.6 eV off, no better than no change), and oxynitrides, the interface's own dipole and the other properties are unchecked.", "properties": {"barrier for holes": {"bar": "missed, with an error in a change of 0.63 eV, where 0.5 was allowed and predicting no change gives 1.03", "least_change_taken_as_resolved": "0.65 eV"}}, "failed": {"barrier for electrons": "an error in a change of 1.63 eV, against a bar of 0.50 and 1.60 for predicting no change"}}, "known_limit": "Against 12 measured cases on GaN and SiC, ten of this method's conduction edges were within about 0.8 eV, as often high as low. MgO's was about 3 eV too low, and that of an oxide of Al and Ti 1.5 eV too high. So a change in the barrier for electrons between insulators was no better than predicting none.", "caveats": ["By our own rule, a cell is partly crystallised if its cations' strongest Bragg peak is over half a perfect crystal's. Glassy ones have 0.15 to 0.4 of it, and some lie between.", "The hybrid's gaps of these glasses can miss those of real films by about 2 eV either way. Silica's is 9.9 eV against a measured 8.9 (Afanas'ev and Stesmans, 2000), and MgO's barriers on GaN are 2.3 eV for holes and 0.1 for electrons, against a measured 1.2 and 2.8 (Supardan and colleagues, 2019)."], "against_photoemission": "This very pair wasn't compared. In the check's Al₂O₃ on GaN, the insulator's conduction edge over the channel's valence edge is 0.13 eV above the median of 3 series of measurements (whose values span 0.8 eV), and the barrier for holes is within 0.1 eV of the median of 2 series of measurements (whose values span 0.8 eV). Nitrogen moves the valence edge, and this design may miss by another amount.", "quench_ps": 13.8, "partly_crystallised": false, "strongest_bragg_peak_of_the_cations": 0.29, "barriers_ev": {"electrons": 3.261, "holes": 0.047}, "r2scan_gap_at_one_k_point_ev": 0.263, "largest_force_left_ev_angstrom": 0.06, "structure_from_learned_potential": {"lattice_angstrom": [[9.567, 5.524, 0.0], [-9.567, 5.524, 0.0], [0.0, 0.0, 47.579]], "sites_fractional": [["Ga", 0.9994, 0.5003, 0.584], ["Ga", 0.1629, 0.8352, 0.588], ["Ga", 0.9975, 0.0016, 0.5869], ["Ga", 0.1739, 0.3343, 0.5932], ["Ga", 0.3384, 0.6667, 0.5896], ["Ga", 0.3329, 0.1642, 0.5864], ["Ga", 0.5073, 0.5, 0.5891], ["Ga", 0.6672, 0.8352, 0.5902], ["Ga", 0.4927, 0.995, 0.5885], ["Ga", 0.6617, 0.3284, 0.5884], ["Ga", 0.8357, 0.6736, 0.5899], ["Ga", 0.8291, 0.1636, 0.592], ["N", 0.1685, 0.6666, 0.577], ["N", 0.3301, 0.9965, 0.574], ["N", 0.1658, 0.1705, 0.5758], ["N", 0.3369, 0.4985, 0.5774], ["N", 0.4997, 0.8316, 0.5754], ["N", 0.4987, 0.3337, 0.5746], ["N", 0.6679, 0.6684, 0.5759], ["N", 0.8297, 0.0023, 0.5753], ["N", 0.6659, 0.1633, 0.5756], ["N", 0.8329, 0.5021, 0.5771], ["N", 0.9983, 0.834, 0.5744], ["N", 0.0026, 0.3327, 0.5792], ["Ga", 0.1687, 0.6683, 0.5346], ["Ga", 0.3337, 0.9997, 0.534], ["Ga", 0.1664, 0.1675, 0.5349], ["Ga", 0.3339, 0.4992, 0.5357], ["Ga", 0.5008, 0.8336, 0.5349], ["Ga", 0.4999, 0.3339, 0.5342], ["Ga", 0.6667, 0.6674, 0.5351], ["Ga", 0.8319, 0.0001, 0.5349], ["Ga", 0.6667, 0.1656, 0.5351], ["Ga", 0.8319, 0.5007, 0.5347], ["Ga", 0.9995, 0.8334, 0.5342], ["Ga", 0.0002, 0.3307, 0.5355], ["N", 0.0, 0.5, 0.5217], ["N", 0.1667, 0.8333, 0.5217], ["N", 0.0, 0.0, 0.5217], ["N", 0.1667, 0.3333, 0.5217], ["N", 0.3333, 0.6667, 0.5217], ["N", 0.3333, 0.1667, 0.5217], ["N", 0.5, 0.5, 0.5217], ["N", 0.6667, 0.8333, 0.5217], ["N", 0.5, 0.0, 0.5217], ["N", 0.6667, 0.3333, 0.5217], ["N", 0.8333, 0.6667, 0.5217], ["N", 0.8333, 0.1667, 0.5217], ["Ga", 0.0, 0.5, 0.4805], ["Ga", 0.1667, 0.8333, 0.4805], ["Ga", 0.0, 0.0, 0.4805], ["Ga", 0.1667, 0.3333, 0.4805], ["Ga", 0.3333, 0.6667, 0.4805], ["Ga", 0.3333, 0.1667, 0.4805], ["Ga", 0.5, 0.5, 0.4805], ["Ga", 0.6667, 0.8333, 0.4805], ["Ga", 0.5, 0.0, 0.4805], ["Ga", 0.6667, 0.3333, 0.4805], ["Ga", 0.8333, 0.6667, 0.4805], ["Ga", 0.8333, 0.1667, 0.4805], ["N", 0.1667, 0.6667, 0.4671], ["N", 0.3333, 1.0, 0.4671], ["N", 0.1667, 0.1667, 0.4671], ["N", 0.3333, 0.5, 0.4671], ["N", 0.5, 0.8333, 0.4671], ["N", 0.5, 0.3333, 0.4671], ["N", 0.6667, 0.6667, 0.4671], ["N", 0.8333, 1.0, 0.4671], ["N", 0.6667, 0.1667, 0.4671], ["N", 0.8333, 0.5, 0.4671], ["N", 0.0, 0.8333, 0.4671], ["N", 1.0, 0.3333, 0.4671], ["Ga", 0.1667, 0.6667, 0.4259], ["Ga", 0.3333, 1.0, 0.4259], ["Ga", 0.1667, 0.1667, 0.4259], ["Ga", 0.3333, 0.5, 0.4259], ["Ga", 0.5, 0.8333, 0.4259], ["Ga", 0.5, 0.3333, 0.4259], ["Ga", 0.6667, 0.6667, 0.4259], ["Ga", 0.8333, 1.0, 0.4259], ["Ga", 0.6667, 0.1667, 0.4259], ["Ga", 0.8333, 0.5, 0.4259], ["Ga", 0.0, 0.8333, 0.4259], ["Ga", 1.0, 0.3333, 0.4259], ["N", 0.0, 0.5, 0.4125], ["N", 0.1667, 0.8333, 0.4125], ["N", 0.0, 0.0, 0.4125], ["N", 0.1667, 0.3333, 0.4125], ["N", 0.3333, 0.6667, 0.4125], ["N", 0.3333, 0.1667, 0.4125], ["N", 0.5, 0.5, 0.4125], ["N", 0.6667, 0.8333, 0.4125], ["N", 0.5, 0.0, 0.4125], ["N", 0.6667, 0.3333, 0.4125], ["N", 0.8333, 0.6667, 0.4125], ["N", 0.8333, 0.1667, 0.4125], ["Ga", 0.0, 0.5, 0.3714], ["Ga", 0.1667, 0.8333, 0.3714], ["Ga", 0.0, 0.0, 0.3714], ["Ga", 0.1667, 0.3333, 0.3714], ["Ga", 0.3333, 0.6667, 0.3714], ["Ga", 0.3333, 0.1667, 0.3714], ["Ga", 0.5, 0.5, 0.3714], ["Ga", 0.6667, 0.8333, 0.3714], ["Ga", 0.5, 0.0, 0.3714], ["Ga", 0.6667, 0.3333, 0.3714], ["Ga", 0.8333, 0.6667, 0.3714], ["Ga", 0.8333, 0.1667, 0.3714], ["N", 0.1667, 0.6667, 0.3579], ["N", 0.3333, 1.0, 0.3579], ["N", 0.1667, 0.1667, 0.3579], ["N", 0.3333, 0.5, 0.3579], ["N", 0.5, 0.8333, 0.3579], ["N", 0.5, 0.3333, 0.3579], ["N", 0.6667, 0.6667, 0.3579], ["N", 0.8333, 1.0, 0.3579], ["N", 0.6667, 0.1667, 0.3579], ["N", 0.8333, 0.5, 0.3579], ["N", 0.0, 0.8333, 0.3579], ["N", 1.0, 0.3333, 0.3579], ["H", 0.3333, 1.0, 0.3365], ["H", 0.1667, 0.1667, 0.3365], ["H", 0.3333, 0.5, 0.3365], ["H", 0.5, 0.8333, 0.3365], ["H", 0.6667, 0.6667, 0.3365], ["H", 0.6667, 0.1667, 0.3365], ["H", 0.8333, 0.5, 0.3365], ["H", 0.0, 0.8333, 0.3365], ["H", 1.0, 0.3333, 0.3365], ["Ga", 0.0053, 0.5085, 1.0], ["Ga", 0.1746, 0.8525, 0.9993], ["Ga", 0.9981, 0.0, 0.0008], ["Ga", 0.1607, 0.3282, 0.9989], ["Ga", 0.335, 0.6704, 0.0], ["Ga", 0.3364, 0.1732, 0.9985], ["Ga", 0.4989, 0.502, 0.0084], ["Ga", 0.6706, 0.8405, 0.0005], ["Ga", 0.4993, 0.9998, 0.9965], ["Ga", 0.6686, 0.3396, 0.9995], ["Ga", 0.8362, 0.6725, 0.0004], ["Ga", 0.8285, 0.1716, 0.0018], ["N", 0.1715, 0.6782, 0.012], ["N", 0.343, 0.012, 0.0137], ["N", 0.1686, 0.1669, 0.0132], ["N", 0.3282, 0.4985, 0.0128], ["N", 0.5022, 0.8347, 0.013], ["N", 0.5025, 0.3372, 0.015], ["N", 0.6676, 0.6708, 0.0138], ["N", 0.8317, 0.0032, 0.0153], ["N", 0.6596, 0.1694, 0.0129], ["N", 0.8375, 0.5059, 0.0129], ["N", 0.0025, 0.8361, 0.0139], ["N", 0.0027, 0.3419, 0.0139], ["Ga", 0.167, 0.6688, 0.054], ["Ga", 0.3356, 0.002, 0.0542], ["Ga", 0.1675, 0.1665, 0.0542], ["Ga", 0.33, 0.4993, 0.0552], ["Ga", 0.5008, 0.8347, 0.0542], ["Ga", 0.5001, 0.331, 0.0557], ["Ga", 0.669, 0.6694, 0.0556], ["Ga", 0.8333, 0.0004, 0.0553], ["Ga", 0.6647, 0.166, 0.054], ["Ga", 0.8339, 0.5004, 0.0544], ["Ga", 0.0014, 0.8344, 0.0547], ["Ga", 0.0003, 0.3344, 0.0546], ["N", 0.0, 0.5, 0.068], ["N", 0.1667, 0.8333, 0.068], ["N", 0.0, 0.0, 0.068], ["N", 0.1667, 0.3333, 0.068], ["N", 0.3333, 0.6667, 0.068], ["N", 0.3333, 0.1667, 0.068], ["N", 0.5, 0.5, 0.068], ["N", 0.6667, 0.8333, 0.068], ["N", 0.5, 0.0, 0.068], ["N", 0.6667, 0.3333, 0.068], ["N", 0.8333, 0.6667, 0.068], ["N", 0.8333, 0.1667, 0.068], ["Ga", 0.0, 0.5, 0.1092], ["Ga", 0.1667, 0.8333, 0.1092], ["Ga", 0.0, 0.0, 0.1092], ["Ga", 0.1667, 0.3333, 0.1092], ["Ga", 0.3333, 0.6667, 0.1092], ["Ga", 0.3333, 0.1667, 0.1092], ["Ga", 0.5, 0.5, 0.1092], ["Ga", 0.6667, 0.8333, 0.1092], ["Ga", 0.5, 0.0, 0.1092], ["Ga", 0.6667, 0.3333, 0.1092], ["Ga", 0.8333, 0.6667, 0.1092], ["Ga", 0.8333, 0.1667, 0.1092], ["N", 0.1667, 0.6667, 0.1226], ["N", 0.3333, 1.0, 0.1226], ["N", 0.1667, 0.1667, 0.1226], ["N", 0.3333, 0.5, 0.1226], ["N", 0.5, 0.8333, 0.1226], ["N", 0.5, 0.3333, 0.1226], ["N", 0.6667, 0.6667, 0.1226], ["N", 0.8333, 1.0, 0.1226], ["N", 0.6667, 0.1667, 0.1226], ["N", 0.8333, 0.5, 0.1226], ["N", 0.0, 0.8333, 0.1226], ["N", 1.0, 0.3333, 0.1226], ["Ga", 0.1667, 0.6667, 0.1638], ["Ga", 0.3333, 1.0, 0.1638], ["Ga", 0.1667, 0.1667, 0.1638], ["Ga", 0.3333, 0.5, 0.1638], ["Ga", 0.5, 0.8333, 0.1638], ["Ga", 0.5, 0.3333, 0.1638], ["Ga", 0.6667, 0.6667, 0.1638], ["Ga", 0.8333, 1.0, 0.1638], ["Ga", 0.6667, 0.1667, 0.1638], ["Ga", 0.8333, 0.5, 0.1638], ["Ga", 0.0, 0.8333, 0.1638], ["Ga", 1.0, 0.3333, 0.1638], ["N", 0.0, 0.5, 0.1772], ["N", 0.1667, 0.8333, 0.1772], ["N", 0.0, 0.0, 0.1772], ["N", 0.1667, 0.3333, 0.1772], ["N", 0.3333, 0.6667, 0.1772], ["N", 0.3333, 0.1667, 0.1772], ["N", 0.5, 0.5, 0.1772], ["N", 0.6667, 0.8333, 0.1772], ["N", 0.5, 0.0, 0.1772], ["N", 0.6667, 0.3333, 0.1772], ["N", 0.8333, 0.6667, 0.1772], ["N", 0.8333, 0.1667, 0.1772], ["Ga", 0.0, 0.5, 0.2183], ["Ga", 0.1667, 0.8333, 0.2183], ["Ga", 0.0, 0.0, 0.2183], ["Ga", 0.1667, 0.3333, 0.2183], ["Ga", 0.3333, 0.6667, 0.2183], ["Ga", 0.3333, 0.1667, 0.2183], ["Ga", 0.5, 0.5, 0.2183], ["Ga", 0.6667, 0.8333, 0.2183], ["Ga", 0.5, 0.0, 0.2183], ["Ga", 0.6667, 0.3333, 0.2183], ["Ga", 0.8333, 0.6667, 0.2183], ["Ga", 0.8333, 0.1667, 0.2183], ["N", 0.1667, 0.6667, 0.2318], ["N", 0.3333, 1.0, 0.2318], ["N", 0.1667, 0.1667, 0.2318], ["N", 0.3333, 0.5, 0.2318], ["N", 0.5, 0.8333, 0.2318], ["N", 0.5, 0.3333, 0.2318], ["N", 0.6667, 0.6667, 0.2318], ["N", 0.8333, 1.0, 0.2318], ["N", 0.6667, 0.1667, 0.2318], ["N", 0.8333, 0.5, 0.2318], ["N", 0.0, 0.8333, 0.2318], ["N", 1.0, 0.3333, 0.2318], ["H", 0.3333, 1.0, 0.2532], ["H", 0.1667, 0.1667, 0.2532], ["H", 0.3333, 0.5, 0.2532], ["H", 0.5, 0.8333, 0.2532], ["H", 0.6667, 0.6667, 0.2532], ["H", 0.6667, 0.1667, 0.2532], ["H", 0.8333, 0.5, 0.2532], ["H", 0.0, 0.8333, 0.2532], ["H", 1.0, 0.3333, 0.2532], ["O", 0.4726, 0.7069, 0.9107], ["O", 0.2111, 0.8448, 0.8247], ["Al", 0.5959, 0.0687, 0.8268], ["O", 0.0153, 0.5455, 0.9593], ["O", 0.3412, 0.6633, 0.8004], ["O", 0.0322, 0.9887, 0.7185], ["O", 0.5744, 0.509, 0.6285], ["O", 0.1854, 0.9283, 0.8702], ["Al", 0.4965, 0.8007, 0.9448], ["O", 0.4325, 0.1447, 0.708], ["N", 0.66, 0.8287, 0.6306], ["Al", 0.8575, 0.9947, 0.8352], ["Si", 0.8954, 0.5601, 0.8405], ["Al", 0.2652, 0.5319, 0.6548], ["O", 0.0183, 0.5669, 0.8222], ["Al", 0.1512, 0.7354, 0.6847], ["Al", 0.4058, 0.3558, 0.7575], ["N", 0.4745, 0.0488, 0.8579], ["Al", 0.7799, 0.1716, 0.929], ["O", 0.105, 0.0832, 0.9025], ["O", 0.3196, 0.7353, 0.8685], ["O", 0.4337, 0.3027, 0.6632], ["O", 0.3712, 0.5124, 0.8775], ["Al", 0.3374, 0.3772, 0.8516], ["O", 0.6109, 0.8536, 0.7713], ["O", 0.6616, 0.6473, 0.6804], ["Al", 0.5347, 0.5876, 0.8978], ["Al", 0.2531, 0.2211, 0.6501], ["Si", 0.1651, 0.8115, 0.7518], ["O", 0.798, 0.6422, 0.7266], ["Al", 0.5257, 0.0989, 0.8943], ["N", 0.9535, 0.9914, 0.9625], ["Si", 0.5036, 0.574, 0.7002], ["Al", 0.3761, 0.2607, 0.7006], ["O", 0.3946, 0.53, 0.6742], ["O", 0.8325, 0.3974, 0.78], ["O", 0.211, 0.9417, 0.964], ["Si", 0.5286, 0.3751, 0.9483], ["O", 0.3865, 0.2614, 0.9622], ["Al", 0.6225, 0.1376, 0.6389], ["Al", 0.5138, 0.6827, 0.7878], ["O", 0.9757, 0.939, 0.8274], ["O", 0.1119, 0.6846, 0.775], ["O", 0.1487, 0.0245, 0.6612], ["O", 0.1218, 0.2822, 0.9615], ["O", 0.1888, 0.5363, 0.9093], ["O", 0.7438, 0.954, 0.72], ["O", 0.1429, 0.8436, 0.6261], ["O", 0.5043, 0.413, 0.8384], ["Al", 0.2456, 0.0787, 0.8903], ["O", 0.8321, 0.566, 0.9106], ["O", 0.5038, 0.9398, 0.7254], ["O", 0.6625, 0.8155, 0.9587], ["O", 0.2405, 0.3999, 0.8265], ["O", 0.3132, 0.1384, 0.6241], ["O", 0.7445, 0.0489, 0.8242], ["O", 0.9215, 0.1322, 0.9193], ["Al", 0.5167, 0.9525, 0.7648], ["O", 0.1118, 0.4318, 0.7829], ["N", 0.6691, 0.6284, 0.872], ["O", 0.4755, 0.9468, 0.8026], ["N", 0.6312, 0.2953, 0.6261], ["Al", 0.6846, 0.3965, 0.799], ["Al", 0.504, 0.2448, 0.8516], ["N", 0.3995, 0.4915, 0.7781], ["O", 0.591, 0.2834, 0.8867], ["O", 0.8324, 0.7014, 0.9619], ["N", 0.4856, 0.4287, 0.7191], ["Al", 0.4687, 0.0184, 0.6961], ["O", 0.5239, 0.477, 0.9256], ["N", 0.4655, 0.9755, 0.6284], ["O", 0.1472, 0.757, 0.7208], ["O", 0.3283, 0.8832, 0.7635], ["Si", 0.5802, 0.8543, 0.7114], ["Al", 0.8311, 0.9804, 0.645], ["Al", 0.7694, 0.402, 0.8922], ["Si", 0.8308, 0.837, 0.9484], ["O", 0.874, 0.0176, 0.8706], ["O", 0.606, 0.6824, 0.8183], ["Al", 0.3099, 0.8814, 0.857], ["Si", 0.9714, 0.1496, 0.9537], ["O", 0.9936, 0.7412, 0.6762], ["Si", 0.6407, 0.5817, 0.8372], ["O", 0.8485, 0.43, 0.8611], ["O", 0.3344, 0.6522, 0.9608], ["N", 0.8522, 0.8452, 0.913], ["N", 0.4635, 0.9432, 0.9582], ["Al", 0.0709, 0.8664, 0.8401], ["O", 0.3113, 0.907, 0.6752], ["O", 0.9703, 0.99, 0.6245], ["O", 0.9274, 0.1236, 0.6737], ["O", 0.2102, 0.2334, 0.6872], ["O", 0.2374, 0.7836, 0.9263], ["O", 0.6358, 0.0573, 0.9106], ["O", 0.7452, 0.3635, 0.7218], ["Al", 0.2944, 0.9814, 0.6429], ["N", 0.6763, 0.3955, 0.9608], ["O", 0.3643, 0.0543, 0.915], ["O", 0.8802, 0.8839, 0.6711], ["Al", 0.2901, 0.7965, 0.7977], ["Si", 0.262, 0.4809, 0.7965], ["O", 0.1125, 0.9187, 0.7617], ["Al", 0.6636, 0.4759, 0.733], ["O", 0.8429, 0.708, 0.6283], ["Al", 0.6828, 0.6832, 0.6439], ["O", 0.211, 0.3505, 0.6327], ["O", 0.1729, 0.6053, 0.6686], ["Al", 0.0496, 0.0653, 0.6868], ["N", 0.6634, 0.1604, 0.6781], ["Al", 0.8504, 0.7404, 0.6962], ["Al", 0.0019, 0.8543, 0.6463], ["O", 0.9508, 0.0456, 0.7647], ["Al", 0.0124, 0.5104, 0.788], ["O", 0.9497, 0.7084, 0.8596], ["Al", 0.7073, 0.2779, 0.7555], ["O", 0.6897, 0.1126, 0.7608], ["Si", 0.3195, 0.933, 0.9422], ["N", 0.5095, 0.6919, 0.7217], ["N", 0.7615, 0.5513, 0.8212], ["O", 0.607, 0.2431, 0.8213], ["Al", 0.8485, 0.4901, 0.9426], ["O", 0.3632, 0.6666, 0.6283], ["O", 0.6975, 0.4341, 0.6734], ["Si", 0.3223, 0.6265, 0.89], ["N", 0.8357, 0.1699, 0.9639], ["Si", 0.7484, 0.3351, 0.6883], ["Si", 0.5836, 0.3831, 0.6472], ["Si", 0.0867, 0.0452, 0.7502], ["Al", 0.4967, 0.8316, 0.6431], ["O", 0.9021, 0.3607, 0.6773], ["Si", 0.9391, 0.0147, 0.8998], ["Al", 0.7772, 0.9951, 0.7559], ["N", 0.587, 0.3567, 0.7651], ["O", 0.8276, 0.3443, 0.9205], ["O", 0.2392, 0.195, 0.751], ["N", 0.7934, 0.1366, 0.6321], ["Si", 0.8397, 0.2003, 0.6663], ["Al", 0.1805, 0.6167, 0.94], ["O", 0.5459, 0.8792, 0.6783], ["O", 0.3319, 0.2204, 0.8658], ["Al", 0.8369, 0.7025, 0.8896]]}, "structure_after_r2scan": {"lattice_angstrom": [[9.567, 5.524, 0.0], [-9.567, 5.524, 0.0], [0.0, 0.0, 47.579]], "sites_fractional": [["Ga", 0.9979, 0.4967, 0.5843], ["Ga", 0.1614, 0.8312, 0.5882], ["Ga", 0.9961, 0.9974, 0.5876], ["Ga", 0.173, 0.3307, 0.5936], ["Ga", 0.3365, 0.6626, 0.5904], ["Ga", 0.3312, 0.16, 0.5871], ["Ga", 0.5062, 0.4957, 0.5897], ["Ga", 0.6651, 0.8307, 0.5909], ["Ga", 0.4906, 0.9906, 0.5892], ["Ga", 0.6598, 0.3232, 0.5889], ["Ga", 0.8342, 0.6696, 0.5902], ["Ga", 0.8275, 0.1591, 0.5925], ["N", 0.1676, 0.6631, 0.577], ["N", 0.3288, 0.9931, 0.5742], ["N", 0.1644, 0.1667, 0.5761], ["N", 0.3359, 0.4953, 0.5777], ["N", 0.498, 0.8275, 0.5758], ["N", 0.4969, 0.3297, 0.5749], ["N", 0.6663, 0.6645, 0.5761], ["N", 0.8284, 0.9982, 0.5757], ["N", 0.6647, 0.1591, 0.5757], ["N", 0.8308, 0.498, 0.5771], ["N", 0.997, 0.8305, 0.5746], ["N", 0.0013, 0.3291, 0.5793], ["Ga", 0.1687, 0.6679, 0.5349], ["Ga", 0.3336, 0.9995, 0.5343], ["Ga", 0.1663, 0.1672, 0.5353], ["Ga", 0.3339, 0.4989, 0.5361], ["Ga", 0.5006, 0.8331, 0.5353], ["Ga", 0.4994, 0.3334, 0.5346], ["Ga", 0.6665, 0.6671, 0.5354], ["Ga", 0.8316, 0.9995, 0.5354], ["Ga", 0.6665, 0.1649, 0.5354], ["Ga", 0.8314, 0.5002, 0.535], ["Ga", 0.9994, 0.8331, 0.5345], ["Ga", 0.0001, 0.33, 0.5358], ["N", 0.0, 0.5, 0.5217], ["N", 0.1667, 0.8333, 0.5217], ["N", 0.0, 0.0, 0.5217], ["N", 0.1667, 0.3333, 0.5217], ["N", 0.3333, 0.6667, 0.5217], ["N", 0.3333, 0.1667, 0.5217], ["N", 0.5, 0.5, 0.5217], ["N", 0.6667, 0.8333, 0.5217], ["N", 0.5, 0.0, 0.5217], ["N", 0.6667, 0.3333, 0.5217], ["N", 0.8333, 0.6667, 0.5217], ["N", 0.8333, 0.1667, 0.5217], ["Ga", 0.0, 0.5, 0.4805], ["Ga", 0.1667, 0.8333, 0.4805], ["Ga", 0.0, 0.0, 0.4805], ["Ga", 0.1667, 0.3333, 0.4805], ["Ga", 0.3333, 0.6667, 0.4805], ["Ga", 0.3333, 0.1667, 0.4805], ["Ga", 0.5, 0.5, 0.4805], ["Ga", 0.6667, 0.8333, 0.4805], ["Ga", 0.5, 0.0, 0.4805], ["Ga", 0.6667, 0.3333, 0.4805], ["Ga", 0.8333, 0.6667, 0.4805], ["Ga", 0.8333, 0.1667, 0.4805], ["N", 0.1667, 0.6667, 0.4671], ["N", 0.3333, 1.0, 0.4671], ["N", 0.1667, 0.1667, 0.4671], ["N", 0.3333, 0.5, 0.4671], ["N", 0.5, 0.8333, 0.4671], ["N", 0.5, 0.3333, 0.4671], ["N", 0.6667, 0.6667, 0.4671], ["N", 0.8333, 1.0, 0.4671], ["N", 0.6667, 0.1667, 0.4671], ["N", 0.8333, 0.5, 0.4671], ["N", 0.0, 0.8333, 0.4671], ["N", 1.0, 0.3333, 0.4671], ["Ga", 0.1667, 0.6667, 0.4259], ["Ga", 0.3333, 1.0, 0.4259], ["Ga", 0.1667, 0.1667, 0.4259], ["Ga", 0.3333, 0.5, 0.4259], ["Ga", 0.5, 0.8333, 0.4259], ["Ga", 0.5, 0.3333, 0.4259], ["Ga", 0.6667, 0.6667, 0.4259], ["Ga", 0.8333, 1.0, 0.4259], ["Ga", 0.6667, 0.1667, 0.4259], ["Ga", 0.8333, 0.5, 0.4259], ["Ga", 0.0, 0.8333, 0.4259], ["Ga", 1.0, 0.3333, 0.4259], ["N", 0.0, 0.5, 0.4125], ["N", 0.1667, 0.8333, 0.4125], ["N", 0.0, 0.0, 0.4125], ["N", 0.1667, 0.3333, 0.4125], ["N", 0.3333, 0.6667, 0.4125], ["N", 0.3333, 0.1667, 0.4125], ["N", 0.5, 0.5, 0.4125], ["N", 0.6667, 0.8333, 0.4125], ["N", 0.5, 0.0, 0.4125], ["N", 0.6667, 0.3333, 0.4125], ["N", 0.8333, 0.6667, 0.4125], ["N", 0.8333, 0.1667, 0.4125], ["Ga", 0.0, 0.5, 0.3714], ["Ga", 0.1667, 0.8333, 0.3714], ["Ga", 0.0, 0.0, 0.3714], ["Ga", 0.1667, 0.3333, 0.3714], ["Ga", 0.3333, 0.6667, 0.3714], ["Ga", 0.3333, 0.1667, 0.3714], ["Ga", 0.5, 0.5, 0.3714], ["Ga", 0.6667, 0.8333, 0.3714], ["Ga", 0.5, 0.0, 0.3714], ["Ga", 0.6667, 0.3333, 0.3714], ["Ga", 0.8333, 0.6667, 0.3714], ["Ga", 0.8333, 0.1667, 0.3714], ["N", 0.1667, 0.6667, 0.3579], ["N", 0.3333, 1.0, 0.3579], ["N", 0.1667, 0.1667, 0.3579], ["N", 0.3333, 0.5, 0.3579], ["N", 0.5, 0.8333, 0.3579], ["N", 0.5, 0.3333, 0.3579], ["N", 0.6667, 0.6667, 0.3579], ["N", 0.8333, 1.0, 0.3579], ["N", 0.6667, 0.1667, 0.3579], ["N", 0.8333, 0.5, 0.3579], ["N", 0.0, 0.8333, 0.3579], ["N", 1.0, 0.3333, 0.3579], ["H", 0.3333, 1.0, 0.3365], ["H", 0.1667, 0.1667, 0.3365], ["H", 0.3333, 0.5, 0.3365], ["H", 0.5, 0.8333, 0.3365], ["H", 0.6667, 0.6667, 0.3365], ["H", 0.6667, 0.1667, 0.3365], ["H", 0.8333, 0.5, 0.3365], ["H", 0.0, 0.8333, 0.3365], ["H", 1.0, 0.3333, 0.3365], ["Ga", 0.0053, 0.5072, 0.9999], ["Ga", 0.1746, 0.8516, 0.9992], ["Ga", 0.9983, 0.999, 0.0006], ["Ga", 0.1609, 0.3274, 0.9991], ["Ga", 0.3355, 0.6698, 0.9998], ["Ga", 0.3365, 0.1717, 0.9985], ["Ga", 0.4999, 0.5015, 0.0076], ["Ga", 0.6711, 0.8398, 1.0], ["Ga", 0.498, 0.9973, 0.9965], ["Ga", 0.6684, 0.3384, 0.9995], ["Ga", 0.8362, 0.6717, 0.0002], ["Ga", 0.8286, 0.1702, 0.0014], ["N", 0.1716, 0.6774, 0.012], ["N", 0.3428, 0.011, 0.0139], ["N", 0.1689, 0.1659, 0.0133], ["N", 0.3291, 0.4978, 0.0128], ["N", 0.5028, 0.8334, 0.0131], ["N", 0.5027, 0.3365, 0.015], ["N", 0.6678, 0.6704, 0.0138], ["N", 0.8317, 0.0022, 0.0153], ["N", 0.66, 0.1681, 0.0129], ["N", 0.8378, 0.5054, 0.013], ["N", 0.0028, 0.8354, 0.014], ["N", 0.0029, 0.3411, 0.014], ["Ga", 0.167, 0.6688, 0.0538], ["Ga", 0.3356, 0.0019, 0.0541], ["Ga", 0.1673, 0.1661, 0.0541], ["Ga", 0.3302, 0.4992, 0.0549], ["Ga", 0.5011, 0.8346, 0.054], ["Ga", 0.5001, 0.3312, 0.0555], ["Ga", 0.6689, 0.6695, 0.0553], ["Ga", 0.8331, 0.0003, 0.0551], ["Ga", 0.6646, 0.1658, 0.0538], ["Ga", 0.8341, 0.5004, 0.0542], ["Ga", 0.0013, 0.8342, 0.0545], ["Ga", 0.0002, 0.3344, 0.0545], ["N", 0.0, 0.5, 0.068], ["N", 0.1667, 0.8333, 0.068], ["N", 0.0, 0.0, 0.068], ["N", 0.1667, 0.3333, 0.068], ["N", 0.3333, 0.6667, 0.068], ["N", 0.3333, 0.1667, 0.068], ["N", 0.5, 0.5, 0.068], ["N", 0.6667, 0.8333, 0.068], ["N", 0.5, 0.0, 0.068], ["N", 0.6667, 0.3333, 0.068], ["N", 0.8333, 0.6667, 0.068], ["N", 0.8333, 0.1667, 0.068], ["Ga", 0.0, 0.5, 0.1092], ["Ga", 0.1667, 0.8333, 0.1092], ["Ga", 0.0, 0.0, 0.1092], ["Ga", 0.1667, 0.3333, 0.1092], ["Ga", 0.3333, 0.6667, 0.1092], ["Ga", 0.3333, 0.1667, 0.1092], ["Ga", 0.5, 0.5, 0.1092], ["Ga", 0.6667, 0.8333, 0.1092], ["Ga", 0.5, 0.0, 0.1092], ["Ga", 0.6667, 0.3333, 0.1092], ["Ga", 0.8333, 0.6667, 0.1092], ["Ga", 0.8333, 0.1667, 0.1092], ["N", 0.1667, 0.6667, 0.1226], ["N", 0.3333, 1.0, 0.1226], ["N", 0.1667, 0.1667, 0.1226], ["N", 0.3333, 0.5, 0.1226], ["N", 0.5, 0.8333, 0.1226], ["N", 0.5, 0.3333, 0.1226], ["N", 0.6667, 0.6667, 0.1226], ["N", 0.8333, 1.0, 0.1226], ["N", 0.6667, 0.1667, 0.1226], ["N", 0.8333, 0.5, 0.1226], ["N", 0.0, 0.8333, 0.1226], ["N", 1.0, 0.3333, 0.1226], ["Ga", 0.1667, 0.6667, 0.1638], ["Ga", 0.3333, 1.0, 0.1638], ["Ga", 0.1667, 0.1667, 0.1638], ["Ga", 0.3333, 0.5, 0.1638], ["Ga", 0.5, 0.8333, 0.1638], ["Ga", 0.5, 0.3333, 0.1638], ["Ga", 0.6667, 0.6667, 0.1638], ["Ga", 0.8333, 1.0, 0.1638], ["Ga", 0.6667, 0.1667, 0.1638], ["Ga", 0.8333, 0.5, 0.1638], ["Ga", 0.0, 0.8333, 0.1638], ["Ga", 1.0, 0.3333, 0.1638], ["N", 0.0, 0.5, 0.1772], ["N", 0.1667, 0.8333, 0.1772], ["N", 0.0, 0.0, 0.1772], ["N", 0.1667, 0.3333, 0.1772], ["N", 0.3333, 0.6667, 0.1772], ["N", 0.3333, 0.1667, 0.1772], ["N", 0.5, 0.5, 0.1772], ["N", 0.6667, 0.8333, 0.1772], ["N", 0.5, 0.0, 0.1772], ["N", 0.6667, 0.3333, 0.1772], ["N", 0.8333, 0.6667, 0.1772], ["N", 0.8333, 0.1667, 0.1772], ["Ga", 0.0, 0.5, 0.2183], ["Ga", 0.1667, 0.8333, 0.2183], ["Ga", 0.0, 0.0, 0.2183], ["Ga", 0.1667, 0.3333, 0.2183], ["Ga", 0.3333, 0.6667, 0.2183], ["Ga", 0.3333, 0.1667, 0.2183], ["Ga", 0.5, 0.5, 0.2183], ["Ga", 0.6667, 0.8333, 0.2183], ["Ga", 0.5, 0.0, 0.2183], ["Ga", 0.6667, 0.3333, 0.2183], ["Ga", 0.8333, 0.6667, 0.2183], ["Ga", 0.8333, 0.1667, 0.2183], ["N", 0.1667, 0.6667, 0.2318], ["N", 0.3333, 1.0, 0.2318], ["N", 0.1667, 0.1667, 0.2318], ["N", 0.3333, 0.5, 0.2318], ["N", 0.5, 0.8333, 0.2318], ["N", 0.5, 0.3333, 0.2318], ["N", 0.6667, 0.6667, 0.2318], ["N", 0.8333, 1.0, 0.2318], ["N", 0.6667, 0.1667, 0.2318], ["N", 0.8333, 0.5, 0.2318], ["N", 0.0, 0.8333, 0.2318], ["N", 1.0, 0.3333, 0.2318], ["H", 0.3333, 1.0, 0.2532], ["H", 0.1667, 0.1667, 0.2532], ["H", 0.3333, 0.5, 0.2532], ["H", 0.5, 0.8333, 0.2532], ["H", 0.6667, 0.6667, 0.2532], ["H", 0.6667, 0.1667, 0.2532], ["H", 0.8333, 0.5, 0.2532], ["H", 0.0, 0.8333, 0.2532], ["H", 1.0, 0.3333, 0.2532], ["O", 0.4718, 0.7013, 0.9107], ["O", 0.2087, 0.8351, 0.8251], ["Al", 0.5936, 0.0587, 0.8274], ["O", 0.0146, 0.5404, 0.9595], ["O", 0.3397, 0.6535, 0.8006], ["O", 0.0303, 0.9788, 0.7193], ["O", 0.5723, 0.5011, 0.6287], ["O", 0.1831, 0.9227, 0.8704], ["Al", 0.4969, 0.8002, 0.9439], ["O", 0.4267, 0.1299, 0.7067], ["N", 0.6562, 0.8205, 0.6313], ["Al", 0.8614, 0.9911, 0.8353], ["Si", 0.8966, 0.5515, 0.8408], ["Al", 0.2639, 0.5227, 0.6558], ["O", 0.0187, 0.5547, 0.8229], ["Al", 0.1475, 0.7226, 0.6859], ["Al", 0.4047, 0.3457, 0.7581], ["N", 0.4728, 0.0402, 0.8584], ["Al", 0.7804, 0.1661, 0.9283], ["O", 0.1126, 0.081, 0.9054], ["O", 0.3176, 0.7285, 0.869], ["O", 0.4315, 0.295, 0.6635], ["O", 0.371, 0.5063, 0.8774], ["Al", 0.3382, 0.3702, 0.8513], ["O", 0.6101, 0.844, 0.7715], ["O", 0.6607, 0.636, 0.6807], ["Al", 0.5346, 0.5822, 0.8973], ["Al", 0.2508, 0.2134, 0.6507], ["Si", 0.1623, 0.802, 0.7529], ["O", 0.7956, 0.6289, 0.7267], ["Al", 0.5257, 0.091, 0.8945], ["N", 0.9534, 0.9909, 0.9626], ["Si", 0.502, 0.564, 0.7009], ["Al", 0.3732, 0.2493, 0.7011], ["O", 0.3959, 0.5211, 0.6741], ["O", 0.8314, 0.3873, 0.7805], ["O", 0.2103, 0.9402, 0.9644], ["Si", 0.5278, 0.3695, 0.9479], ["O", 0.3875, 0.256, 0.9624], ["Al", 0.62, 0.1298, 0.6394], ["Al", 0.5126, 0.6719, 0.7879], ["O", 0.9718, 0.9271, 0.8271], ["O", 0.1092, 0.6748, 0.7759], ["O", 0.1462, 0.0121, 0.6618], ["O", 0.123, 0.2824, 0.9619], ["O", 0.1888, 0.5303, 0.9098], ["O", 0.742, 0.9473, 0.7203], ["O", 0.1391, 0.8348, 0.6262], ["O", 0.5062, 0.4062, 0.839], ["Al", 0.2464, 0.0735, 0.8902], ["O", 0.8308, 0.5614, 0.9111], ["O", 0.5001, 0.9286, 0.7263], ["O", 0.6628, 0.815, 0.9586], ["O", 0.2387, 0.3904, 0.8266], ["O", 0.3077, 0.1296, 0.6245], ["O", 0.7421, 0.0391, 0.8259], ["O", 0.9241, 0.1303, 0.9193], ["Al", 0.5143, 0.9418, 0.7657], ["O", 0.1108, 0.4216, 0.7828], ["N", 0.671, 0.6232, 0.8721], ["O", 0.4734, 0.9361, 0.8034], ["N", 0.627, 0.2863, 0.6264], ["Al", 0.6836, 0.3867, 0.7996], ["Al", 0.5027, 0.2359, 0.8516], ["N", 0.3984, 0.4819, 0.7782], ["O", 0.5886, 0.2751, 0.8872], ["O", 0.8325, 0.7027, 0.9622], ["N", 0.4833, 0.4171, 0.7194], ["Al", 0.4638, 0.0018, 0.6963], ["O", 0.5216, 0.4724, 0.9258], ["N", 0.4621, 0.9679, 0.629], ["O", 0.1438, 0.7473, 0.7217], ["O", 0.3256, 0.875, 0.7642], ["Si", 0.578, 0.8445, 0.7122], ["Al", 0.8289, 0.9708, 0.6457], ["Al", 0.7655, 0.3976, 0.8922], ["Si", 0.8318, 0.8366, 0.9479], ["O", 0.8982, 0.0303, 0.87], ["O", 0.6052, 0.6724, 0.8183], ["Al", 0.3072, 0.874, 0.8572], ["Si", 0.9734, 0.1498, 0.9535], ["O", 0.99, 0.7274, 0.6763], ["Si", 0.6427, 0.5748, 0.8373], ["O", 0.849, 0.4232, 0.8619], ["O", 0.3351, 0.651, 0.9609], ["N", 0.8558, 0.845, 0.9125], ["N", 0.4604, 0.9387, 0.9586], ["Al", 0.069, 0.8575, 0.84], ["O", 0.3048, 0.8909, 0.6754], ["O", 0.9675, 0.9809, 0.625], ["O", 0.9241, 0.1125, 0.674], ["O", 0.2069, 0.2223, 0.6875], ["O", 0.2336, 0.779, 0.927], ["O", 0.6329, 0.0461, 0.9115], ["O", 0.7403, 0.3499, 0.7223], ["Al", 0.2878, 0.9717, 0.6441], ["N", 0.6766, 0.3938, 0.9612], ["O", 0.3645, 0.0483, 0.9152], ["O", 0.8783, 0.8726, 0.6716], ["Al", 0.2884, 0.786, 0.7983], ["Si", 0.2616, 0.4716, 0.7964], ["O", 0.108, 0.9081, 0.7628], ["Al", 0.6605, 0.4638, 0.7338], ["O", 0.8394, 0.6998, 0.6284], ["Al", 0.6793, 0.6743, 0.6445], ["O", 0.2083, 0.3433, 0.6331], ["O", 0.1689, 0.5907, 0.6705], ["Al", 0.0468, 0.0535, 0.6876], ["N", 0.6623, 0.1507, 0.6783], ["Al", 0.8462, 0.7252, 0.6963], ["Al", 0.9986, 0.8429, 0.6469], ["O", 0.9484, 0.0371, 0.7654], ["Al", 0.0115, 0.4995, 0.7885], ["O", 0.9507, 0.7002, 0.86], ["Al", 0.7053, 0.2675, 0.7563], ["O", 0.6876, 0.1023, 0.7616], ["Si", 0.3174, 0.9295, 0.9423], ["N", 0.5086, 0.6824, 0.7219], ["N", 0.7629, 0.5427, 0.8216], ["O", 0.6068, 0.2337, 0.8219], ["Al", 0.8479, 0.4824, 0.9423], ["O", 0.3579, 0.6595, 0.629], ["O", 0.6964, 0.4238, 0.6736], ["Si", 0.321, 0.6185, 0.8899], ["N", 0.8375, 0.1704, 0.9636], ["Si", 0.7456, 0.3244, 0.6889], ["Si", 0.5812, 0.3752, 0.6477], ["Si", 0.0843, 0.0355, 0.7511], ["Al", 0.4926, 0.8238, 0.6441], ["O", 0.9002, 0.3505, 0.678], ["Si", 0.9486, 0.0159, 0.9], ["Al", 0.7744, 0.9858, 0.7564], ["N", 0.5846, 0.345, 0.7657], ["O", 0.8237, 0.3375, 0.9203], ["O", 0.238, 0.1841, 0.7515], ["N", 0.7919, 0.129, 0.6324], ["Si", 0.8365, 0.19, 0.6669], ["Al", 0.1804, 0.6124, 0.94], ["O", 0.5402, 0.8724, 0.6791], ["O", 0.3311, 0.2135, 0.8657], ["Al", 0.839, 0.6985, 0.8895]]}, "definitions": "The barrier for holes is the channel's valence edge less the insulator's, and that for electrons is the insulator's conduction edge less the channel's. By our own rule, the glass's valence edge passes over one filled level for every 20 anions, which in oxides usually puts it 0.2 to 0.7 eV under the highest, and with nitrogen can put it further. Its conduction edge passes over up to as many empty levels that are spread over fewer than ten atoms.", "run_times": ["r²SCAN and HSE06 on the channel's crystal (4 atoms): 11 s on 16 vCPUs (Intel Xeon).", "melt, quench and vibrations of the glass with PET-MAD, 6 runs (125 atoms): 2,406 to 3,298 s each on 4 vCPUs (AMD EPYC).", "r²SCAN relaxation of the glass in the DFT code, 6 runs (125 atoms): 117 to 375 s each on 16 vCPUs (AMD EPYC, Intel Xeon).", "levels of the glass in the DFT code, once with HSE06 and twice with dielectric-dependent PBE0, 6 runs (125 atoms): 243 to 320 s each on 16 vCPUs (AMD EPYC, Intel Xeon).", "melt and quench of the insulator on the channel with PET-MAD, 10 runs (309 atoms): 877 to 7,105 s each on 16 vCPUs (AMD EPYC, Intel Xeon).", "r²SCAN relaxation of the stack in the DFT code, 10 runs (399 atoms): 389 to 1,146 s each on 16 vCPUs (AMD EPYC, Intel Xeon)."]}